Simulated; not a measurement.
{"formula": "Sc6As5S", "space_group": "C2/m", "property": "plasma frequency and Fermi velocity", "method": {"name": "r²SCAN", "program": "The DFT code and BoltzTraP2 26.3.1", "known_error": "In our tests on 28 metals, its plasma frequencies missed the measured ones by 13% in the median and were mostly too high, most of all in the magnets Fe and FeSn, at 1.7 and 2.6 times the measured."}, "notes": ["BoltzTraP2 interpolated the bands from 256 irreducible k-points. The sums over the Fermi surface are at 300 K, without spin–orbit coupling. The plasma frequency is Drude's, unscreened. All electrons are taken to have one mean free path λ, which isn't calculated. Correlations that make electrons heavier are left out."], "values": {"plasma_frequency_eV": 3.34, "rms_fermi_velocity_1e5_m_per_s": 6.82, "resistivity_times_mean_free_path_1e-16_ohm_m2": 30.6, "lowest_plasma_frequency_eV": 3.29, "highest_plasma_frequency_eV": 3.44, "resistivity_times_mean_free_path_along_best_axis_1e-16_ohm_m2": 28.5, "resistivity_times_mean_free_path_along_worst_axis_1e-16_ohm_m2": 31.9}, "structure": {"cell": {"a": 6.658, "b": 11.524, "c": 6.654, "beta": 109.48}, "sites": [["Sc", "4i", 0.2503, 0, 0.751], ["Sc", "8j", 0.2498, 0.3334, 0.7498], ["As", "2a", 0, 0, 0], ["As", "4g", 0, 0.3333, 0], ["As", "4h", 0, 0.1667, 0.5], ["S", "2d", 0, 0.5, 0.5]], "relaxed_in": "r²SCAN", "starting_structure": "a calculated one from the Alexandria database"}, "ground_state": {"method": "r²SCAN", "program": "dft", "energy_above_hull_meV_per_atom": 0, "magnetic_order": "none"}, "notes_on_the_results": {"notes": ["The plasma frequency is 3.44 eV at 6° from the normal to the bc plane and 3.29 across that direction, with a root mean square of 3.34. On their own k-mesh, these sums have 0.18 states per eV and atom at the Fermi level.", "The resistivity times λ is 28.5 × 10⁻¹⁶ Ω m² at 6° from the normal to the bc plane, 31.6 at 6° from c and 31.9 along b, with a harmonic mean of 30.6."]}, "run_times": {"this_property": ["r²SCAN single point with band energies, 3 runs (12 atoms, 192 k-points): from 11 s (bands at 94 k-points) to 24 s (bands at 320 k-points) on 16 vCPUs (AMD EPYC), summing to 53 s.", "BoltzTraP2, band interpolation and Boltzmann transport, 2 runs (12 atoms, 6 bands): 4 s (94 irreducible k-points) and 5 s (256 irreducible k-points) on 4 vCPUs (Intel Xeon).", "Together these used 15 vCPU-minutes."]}}